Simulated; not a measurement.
{"formula": "La3Rh2", "space_group": "R-3c", "property": "optical response and colour of a metal", "method": {"name": "r²SCAN", "program": "dft", "known_error": "In our tests on 21 metals, its reflectance near 633 nm missed the measured one by 4 percentage points in the median, but by 19 to 28 in copper, TiN and AuAl₂, and in an earlier test by 38 in VN."}, "notes": ["The spectrum is that of independent particles, without local fields or spin–orbit coupling. The free electrons' damping isn't calculated, but taken as 0.1 eV. The transitions between bands are smeared by 0.1 eV, and their lifetimes, which would smooth peaks and dips, are left out.", "A reflectance is a flat surface's at normal incidence, and the colour is that of its mirror reflection in daylight. They and ε are means over polarisations. The film is free-standing and has that mean ε, and the sunlight is AM1.5G. The sphere is far smaller than the wavelength, and a value for a range is a mean over photon energy. The dip is the lowest clear local minimum from 390 to 750 nm, and its place is only rough.", "r²SCAN misplaces the f levels of La, so the transitions from or to them are unreliable.", "The lowest plasmon is taken as the first energy at which ε₁ rises through zero with an ε₂ under 2, or under 5 if that zero is sharp. The strongest peak of energy loss can lie far higher. Over 8 eV ε₁ often grazes zero, so the plasmon can be many eV wide, and another zero could have counted. Its energy hasn't been tested against measurement."], "structure": {"cell": {"a": 7.172, "c": 19.826}, "sites": [["La", "18e", 0.3356, 0, 0.25], ["Rh", "12c", 0, 0, 0.1702]], "relaxed_in": "r²SCAN", "starting_structure": "a calculated one from the Alexandria database"}, "values": {"unscreened_plasma_energy_of_free_electrons_eV": 2.47, "least_unscreened_plasma_energy_over_polarisations_eV": 2.32, "polarisation_of_plasmon_and_onset": "along c", "lowest_plasmon_eV": 9.81, "interband_onset_eV": null, "reflectance_percent": {"450 nm": 47, "550 nm": 49, "633 nm": 48, "650 nm": 49}, "permittivity_at_633_nm": {"ε1": 2.2, "ε2": 17}, "dip_in_reflectance": {"wavelength_nm": 480, "reflectance_percent": 46}, "interband_ε2": {"0.5 eV": 45, "0.75 eV": 30, "1 eV": 30, "1.25 eV": 30, "1.5 eV": 25, "2 eV": 16, "3 eV": 16, "5 eV": 6.5}, "colour_CIELAB": {"L*": 75, "a*": 0, "b*": 1, "C*": 1}, "sunlight_absorbed_by_an_opaque_piece_percent": 47, "daylight_through_a_10_nm_film_percent": 26, "width_of_hyperbolic_range_eV": 0.0, "absorption_of_a_small_sphere_in_water_um2_per_um3": {"400 to 700 nm": 14, "700 to 1350 nm": 5.4}, "mean_interband_ε2_from_800_to_2500_nm": 30}, "ground_state": {"method": "r²SCAN", "program": "dft", "energy_above_hull_meV_per_atom": 22, "magnetic_order": "none"}, "notes_on_the_results": {"notes": ["The free electrons' plasma energy is 2.47 eV (2.3 across c and 2.7 along c). The plasmon is given for light polarised along c, where the crystal conducts best. That polarisation's ε₁ first rises through zero at 0.65 eV, but with an ε₂ of 25 that is too damped to count as a plasmon. The lowest zero that is sharp, or has little loss, is the plasmon at 9.81 eV.", "For light polarised along c, the ε₂ of the transitions between bands is already over 1 at 0.3 eV, the lowest energy that is looked at, so no onset is given. A clear window, in which it stays under 1 just above the plasmon, is looked for only where the plasmon lies under 5 eV.", "At 633 nm, depending on the polarisation, it reflects 47% across c and 51% along c, a contrast of 5 points by the unrounded values.", "The absorption of a small sphere of it in water has no strong, clear peak between 0.5 and 5 eV, but rises to 82 μm² per μm³ by 5 eV. The sphere's plasmon needs ε₁ near −3.5 and a small ε₂.", "From 2.27 eV to 3.27 eV, ε₁ is negative for one polarisation and positive for another, and that is the widest of several such stretches. But to count as hyperbolic it has to be larger in size than ε₂ in both, and no such range is 0.05 eV wide. Within that stretch it comes nearest at 3.04 eV, where ε is 5.3 + 17i across c and −3.5 + 14i along c."]}, "run_times": {"this_property": ["r²SCAN single point with independent-particle optics (10 atoms, 6×6×6 k-mesh, 240 bands, k·p interpolation between the k-points): 3.4 min on 4 vCPUs (AMD EPYC)."]}}